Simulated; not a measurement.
{"formula": "BaMg2Ga2N4", "space_group": "Cm", "property": "spin–orbit splittings at the band edges", "method": {"name": "r²SCAN with spin–orbit coupling", "program": "our DFT code", "known_error": "In our tests on 11 semiconductors with no atom heavier than tellurium, r²SCAN's split-off energies were typically 5% under the measured ones (in Carrier and Wei, arXiv:cond-mat/0403409), while its gaps are usually too narrow, and its spin splittings have had only one test against measurement (Sakano et al., arXiv:1205.3005)."}, "notes": ["The bands, and so the gap, were made self-consistent with spin–orbit coupling, with no atom moved.", "The remaining notes are on the crystal's structure and ground state.", "The gap in r²SCAN is typically 20 to 30% too narrow, by our tests."], "structure": {"cell": {"a": 11.835, "b": 3.412, "c": 8.397, "beta": 134.81}, "sites": [["Ba", "2a", 0, 0, 0], ["Mg", "2a", 0.1766, 0, 0.5504], ["Mg", "2a", 0.636, 0, 0.8142], ["Ga", "2a", 0.3692, 0, 0.1799], ["Ga", "2a", 0.813, 0, 0.4547], ["N", "2a", 0.2498, 0, 0.8574], ["N", "2a", 0.3962, 0, 0.6272], ["N", "2a", 0.5958, 0, 0.3595], ["N", "2a", 0.7859, 0, 0.1969]], "relaxed_in": "r²SCAN", "starting_structure": "a calculated one, made by putting other elements into a structure from the Materials Project or the Crystallography Open Database and relaxing it with the learned potential PET-OMat"}, "values": {"r²SCAN_gap_without_the_coupling_eV": 2.49, "r²SCAN_gap_with_the_coupling_eV": 2.47, "valence_top_at": "Γ", "conduction_bottom_at": "Γ", "valence_split_off_energy_eV": 0.055, "valence_spin_splitting_meV": 0, "valence_spin_splitting_coefficient_α_eV_Å": 0.15, "conduction_spin_splitting_meV": 0, "conduction_spin_splitting_coefficient_α_eV_Å": 0.05}, "ground_state": {"method": "r²SCAN", "program": "our DFT code", "energy_above_hull_meV_per_atom": 0, "magnetic_order": "none"}, "repeats": [{"of": "a study of the band edges with spin–orbit coupling", "report": ["VASP calculated the crystal again in r²SCAN with spin–orbit coupling, self-consistently and with no atom moved. VASP's levels were taken at the k-points of our DFT code's edges. The bands without the coupling are our DFT code's, and so is the finding of which levels have opposed spins.", "Band gap with the coupling: 2.47 eV, direct, at Γ.", "Without the coupling, the valence edge at Γ has three levels within 6.5 meV. With it, the second pair of levels there lies 5.1 meV lower than the first, and the third 55 meV lower. That fits one threefold level which the crystal field has split, with a split-off energy of 53 meV, though the levels' orbitals weren't examined.", "Without the coupling, the conduction edge isn't a threefold level that lies clear of the other bands, so it gets no split-off energy.", "Spins at the valence edge: the band's two branches lie within 1 meV of each other. Near Γ they part by 2αk, with a linear coefficient α of 0.16 eV Å along [1 0 −1] and next to nothing across it.", "Spins at the conduction edge: the band's two branches lie within 1 meV of each other. Near Γ they part by 2αk, with a linear coefficient α of 0.05 eV Å roughly across [1 0 −3] and next to nothing along it."]}], "notes_on_the_results": {"notes": ["Without the coupling, the valence edge at Γ has three levels within 6.5 meV. With it, the second pair of levels there lies 5.5 meV lower than the first, and the third 58 meV lower. That fits one threefold level which the crystal field has split, with a split-off energy of 55 meV, though the levels' orbitals weren't examined.", "Without the coupling, the conduction edge isn't a threefold level that lies clear of the other bands, so it gets no split-off energy.", "Spins at the valence edge: the band's two branches lie within 1 meV of each other. Near Γ they part by 2αk, with a linear coefficient α of 0.15 eV Å along [1 0 −1] and next to nothing across it. The spins keep mostly to one axis, along [0 1 0]. Their component along it makes up 97% of their squared length, with each direction of k weighted by its splitting squared. By the same measure, Rashba's pattern makes up 60%. But the spin–orbit field that splits the branches keeps less to one axis than the spins do, since they follow it more fully along some axes than along others. The field's share, which is the largest α² over the sum of α² along α's three principal axes, is 90%, and counts as the overall share.", "Spins at the conduction edge: the band's two branches lie within 1 meV of each other. Near Γ they part by 2αk, with a linear coefficient α of 0.05 eV Å roughly across [0 0 1] and next to nothing along it. The spins circle round the point at right angles to k, in Rashba's pattern. Their component along any one axis makes up at most 64% of their squared length, with each direction of k weighted by its splitting squared. By the same measure, Rashba's pattern makes up 97%."]}, "run_times": {"this_property": ["Our DFT code, r²SCAN+SOC single point with band energies (9 atoms, 81 k-points, with a search for the band edges over many further k-points): 21 s on 16 vCPUs (AMD EPYC)."]}}